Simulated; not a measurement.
{"film": "amorphous In–Ga–Zn oxide (In:Ga:Zn = 1:2:1)", "defect": "one added H", "method": "Plane-wave PAW DFT in VASP 6.6.1, with the potentials In_d, Ga_d_GW, Zn, O and H, at 450 eV, in a periodic amorphous cell of about 72 metal atoms, made self-consistent at the one k-point (¼, ¼, ¼). Each run begins with a rough one in PBEsol, which in a charged cell gives a BRMIX warning, as it starts from neutral atoms. Every run is a single point at a structure that r²SCAN relaxed in our DFT code, in a cell that a learned potential had quenched. A defect's structure is a minimum from a search about one site. It needn't be the lowest there, nor its charge the stable one. The cell has one defect for about 100 O, and a uniform background cancels any charge. Its O are matched to the perfect film's by the least movement, which also names any vacant site, and a distance from the defect is from the nearest of that site and its H. r²SCAN and LAK are meta-GGAs, and HSE06 is a screened hybrid. A shift is a core electron's binding energy, as XPS sees it, less its element's mean in the perfect cell. An initial-state shift has no hole, and is that of the depth of r²SCAN's 1s level, for the metals too. A shift with the hole comes from the cost in total energy of taking an electron from one atom's O 1s, In 3d, Ga 2p or Zn 2p shell and out of the cell, while the valence electrons relax, without spin, and the atoms and the other core electrons are held. That cost less the 1s level's depth is set against its mean over eight O, or two atoms of that metal, drawn at random from the perfect cell, and the difference is added to the initial-state shift. A defect's cell is aligned with the perfect one on the levels of the half of the atoms that lie furthest from the defect. The atoms described are any hydroxyl's O, the nearest metal to any H on metal and, where electrons are trapped, the nearby metal or pair of metals whose spheres gain most s electrons in r²SCAN. Beside an H, those must also match the metals that hold the electrons in our DFT code. If that leaves no O or no metal, the most changed one is added, which is that within 4 Å whose 1s level the defect moves most, up or down. In, Ga and Zn count as bonded to O within 2.65, 2.35 and 2.5 Å, and to H within 2.45, 2.2 and 2.25, and H to O within 1.3.", "film's_making": "The film is modelled by 8 cubic, periodic and stoichiometric cells of 171 atoms, with no surface and no hydrogen of their own. A learned potential cooled each from a melt, at 10 K/ps from 1,900 to 700 K, at no pressure. r²SCAN relaxed the cells to zero pressure, though a cube keeps a shear stress of about 1 GPa, and aged them: it put a vacancy (neutral, and +2) or a proton at each O, or a hydride beside each metal atom, relaxed, undid that and relaxed again, and kept any form that was over 0.04 eV lower with no O–O or metal–metal bond. A wider search can still find lower ones. A sputtered or ALD film isn't made so, and its structure may differ.", "known_errors": "An initial-state shift can have the wrong sign beside a defect: in our first 450 or so defects, r²SCAN's hole added 0.4 to 1.0 eV at a hydroxyl, and took 0.3 to 1.0 eV from a metal with trapped electrons, 0.2 ± 0.1 from a hydride's metal and 0.1 ± 0.2 from an O beside a vacancy. Beside a charged defect that was alone, with no free carriers, the shifts would be roughly 0.2 eV higher for each positive charge and lower for each negative one, which can be 100% of them, and that isn't added. The few drawn atoms leave the zero of the shifts with a hole unsure by about 0.04 eV, or 8% of a shift of 0.5 eV. In five defects' cells, a cutoff of 600 eV or four k-points moved r²SCAN's shifts by at most 0.01 eV, or 2% of their mean size. Between gases, such shifts were within about 5% of those of PySCF with all electrons, though each metal had only two or three gases. No larger cell was tried, and no second code has repeated a film.", "lab_check": "Against hydroxyls' measured O 1s shifts in eight crystalline hydroxides and oxyhydroxides, r²SCAN's were 14% (0.16 eV) off on average, mostly too small, which passes our bar of 25%. LAK's and HSE06's were 12% off. In amorphous InGaZnO₄, ZnGa₂O₄ and ZnAl₂O₄, seven separations of O 1s from a metal's line, less the same in that metal's own oxide, were 92% (0.23 eV) off in r²SCAN, which misses that bar, though the sources themselves scatter by 0.1 to 0.3 eV. The shifts of metal–metal bonds in GaSe and InSe had the right sign and were 33% too small, but are too few for a test. No shift at a vacancy or a hydride was checked.", "series": "XPS shifts: added H atoms in amorphous In–Ga–Zn oxide (In:Ga:Zn = 1:2:1)", "cell": {"name": "cell 3, site 150", "atoms_with_no_defect": "In18 Ga36 Zn18 O99", "side_Å": 12.83, "film's_density_g/cm³": 5.66}, "charge": "−1", "hydrogen_is": "H on metal", "atoms_within_4_Å_of_the_defect_or_described_below,_by_their_numbers_in_this_cell,_xyz_in_Å": "H 171: 0.00 0.00 0.00; Zn 66: -0.05 0.51 -1.75; In 17: -1.66 0.47 0.80; O 151: -1.31 1.93 -0.82; O 91: 0.36 -1.42 -2.01; O 132: -0.38 1.65 2.21; Zn 71: -1.00 -2.43 -1.04; O 150: -2.53 -1.26 -0.34; O 95: -1.13 -0.96 2.44; O 117: 1.63 2.45 -0.35; Ga 28: 2.60 1.38 0.74; O 119: 2.45 -0.05 1.95; Zn 60: -0.20 3.23 0.11; O 154: 3.26 -0.02 -0.37; O 147: -1.69 0.03 -2.98; O 148: -0.73 -3.32 0.62; Ga 23: -0.28 0.30 3.44; Ga 26: 3.07 -1.54 0.91; O 160: 1.11 1.48 -3.08; Ga 19: -3.12 -0.43 -1.98; Zn 65: 2.02 -2.25 -2.26; Ga 21: -1.39 -2.77 2.30; O 143: 1.95 -2.66 2.05", "about_this_form": ["This form came from a search for H on metal, which usually isn't the lowest at this charge: in r²SCAN a hydroxyl beside a metal–metal bond is often lower.", "The film doesn't go back once this defect is undone, so its changes include a lasting rearrangement."], "atoms": [{"line": "O 1s of atom 147", "is": "the most changed O within 4 Å", "neighbours_(and_how_many_O_each_metal_has)": "Ga at 1.81 Å (4 O), Zn at 1.94 Å (5 O), Zn at 2.10 Å (4 O)", "from_the_defect_Å": 3.42, "in_the_perfect_film": "Ga at 1.82 Å (4 O), Zn at 1.86 Å (4 O), Zn at 2.04 Å (4 O)", "moved_from_there_Å": 0.13, "initial-state_shift_in_r²SCAN_eV": -0.8, "of_which_the_change_from_the_perfect_film_eV": -0.43, "shift_with_the_hole_eV": {"r²SCAN": -0.83, "LAK": -0.84, "HSE06": -0.89}}, {"line": "Zn 2p of atom 66", "is": "the nearest metal to an H on metal", "neighbours": "O at 1.99, 2.01, 2.10 and 2.11 Å; H at 1.82 Å; nearest metal Zn at 2.92 Å", "from_the_defect_Å": 1.82, "in_the_perfect_film": "O at 1.92, 1.96, 1.99 and 2.04 Å; nearest metal Zn at 3.09 Å", "moved_from_there_Å": 0.2, "initial-state_shift_in_r²SCAN_eV": -0.31, "of_which_the_change_from_the_perfect_film_eV": 0.12, "shift_with_the_hole_eV": {"r²SCAN": -0.47, "LAK": -0.47, "HSE06": -0.52}}], "other_atoms_within_4_Å": {"columns": "the atom (and its neighbours), its distance from the defect in Å, its initial-state shift in r²SCAN, and the change in that from the perfect film, in eV", "rows": ["In 17 (5 O and 1 H, was 5 O) 1.90 -0.12 -0.41", "O 151 (In2Zn2) 2.48 -0.23 -0.26", "O 91 (Zn4, was Zn3) 2.49 -0.86 -0.14", "O 132 (InGa2) 2.78 -0.20 -0.37", "Zn 71 (4 O) 2.83 -0.32 0.11", "O 150 (InGa2Zn) 2.84 0.25 -0.10", "O 95 (InGa2) 2.85 -0.15 -0.33", "O 117 (InGaZn) 2.97 -0.15 0.02", "Ga 28 (4 O) 3.03 0.28 0.09", "O 119 (Ga3) 3.13 0.28 -0.05", "Zn 60 (5 O) 3.24 -0.24 -0.08", "O 154 (Ga3) 3.28 0.27 0.08", "O 148 (InGaZn) 3.45 -0.18 0.12", "Ga 23 (4 O) 3.46 -0.05 -0.23", "Ga 26 (5 O) 3.56 0.30 0.00", "O 160 (In2Zn2) 3.59 -0.04 -0.10", "Ga 19 (4 O) 3.73 -0.50 -0.30", "Zn 65 (4 O) 3.77 -0.18 -0.19", "Ga 21 (4 O) 3.86 -0.23 -0.04", "O 143 (InGa2) 3.89 -0.05 -0.02"]}, "initial-state_shifts_in_r²SCAN_of_the_cell's_99_O": {"mean_change_from_the_perfect_film_of_the_12_within_4_Å_eV": -0.13, "greatest_eV": {"here": 0.83, "at_the_same_sites_in_the_perfect_film": 0.86}, "number_over_+0.8_eV": {"here": 1, "at_the_same_sites_in_the_perfect_film": 1}}, "rough_addition_to_the_shifts_beside_the_defect_if_it_were_alone,_with_no_background_or_free_carriers,_as_a_point_charge_in_the_film's_calculated_static_permittivity_eV": -0.21, "mean_seconds_for_one_hole_on_16_vCPUs,_with_the_last_two_starting_from_r²SCAN's_orbitals": {"the start in PBEsol": 238, "r²SCAN": 412, "LAK": 452, "HSE06": 2578}, "run_times": ["r²SCAN ground state, with core levels and field gradients, in VASP, 2 runs (171 to 172 atoms): 613 to 829 s each on 16 vCPUs (Intel Xeon).", "single points with a core hole in r²SCAN, then LAK, then HSE06, in VASP, 2 runs (172 atoms): 3,591 to 3,774 s each on 16 vCPUs (Intel Xeon).", "LAK ground state, with core levels and field gradients, in VASP (172 atoms): 533 s on 16 vCPUs (Intel Xeon).", "HSE06 ground state, with core levels and field gradients, in VASP (172 atoms): 3,408 s on 16 vCPUs (AMD EPYC)."]}